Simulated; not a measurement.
{"formula": "Ga4SnSe7", "space_group": "Pc", "property": "relaxed structure and ground state", "method": {"name": "HSEsol", "program": "dft", "in_general": "The crystal is relaxed with density functional theory in a plane-wave PAW code, using HSEsol, a hybrid of PBEsol with a quarter of exact exchange at short range, with spin. DFT starts from a learned potential's guess (PET-MAD or PET-OMat) where that lies near the starting structure, and from the starting structure too where the guess goes far. A few collinear magnetic orders are tried wherever a moment survives, and the relaxation keeps the starting symmetry unless such an order lowers it. All this is at 0 K, for perfectly ordered crystals, without zero-point energy, spin–orbit coupling, a Hubbard U or long-range dispersion forces. Here r²SCAN relaxes each crystal first and searches its magnetic orders. HSEsol then relaxes it again on a coarser k-mesh, and its energy is corrected to the usual mesh by the change that r²SCAN shows between the two. In HSE06, where we tested it, that leaves an error of about 2 meV per atom in an insulator, and up to 20 in a metal. Where both functionals give a crystal no moments and a gap of over 0.15 eV, and r²SCAN shows that the coarser mesh displaces its structure, that is corrected in the same way.", "caveats": ["HSEsol keeps HSE06's screening length, which HSE06's authors chose partly by its agreement with 13 solids' measured band gaps, and this crystal may have been among them."]}, "structure": {"cell": {"a": 7.559, "b": 6.662, "c": 13.008, "beta": 106.66}, "sites": [["Ga", "2a", 0, 0.0606, 0], ["Ga", "2a", 0.2487, 0.4248, 0.5064], ["Ga", "2a", 0.3707, 0.2468, 0.2414], ["Ga", "2a", 0.5028, 0.0713, 0.0024], ["Sn", "2a", 0.8448, 0.3615, 0.1939], ["Se", "2a", 0.0905, 0.0565, 0.1934], ["Se", "2a", 0.212, 0.2431, 0.9235], ["Se", "2a", 0.3742, 0.415, 0.6934], ["Se", "2a", 0.4856, 0.2684, 0.4373], ["Se", "2a", 0.6068, 0.0504, 0.1956], ["Se", "2a", 0.73, 0.2671, 0.9552], ["Se", "2a", 0.9542, 0.2739, 0.4335]], "relaxed_in": "HSEsol", "starting_structure": "a measured one from the Crystallography Open Database", "before_relaxation": {"space_group": "Pc", "cell": {"a": 7.577, "b": 6.666, "c": 13.023, "beta": 106.68}, "sites": [["Ga", "2a", 0, 0.0616, 0], ["Ga", "2a", 0.2491, 0.4235, 0.5075], ["Ga", "2a", 0.3723, 0.2482, 0.2421], ["Ga", "2a", 0.5039, 0.0732, 0.0023], ["Sn", "2a", 0.8464, 0.3718, 0.1912], ["Se", "2a", 0.09, 0.0601, 0.1941], ["Se", "2a", 0.2121, 0.2449, 0.9241], ["Se", "2a", 0.3688, 0.412, 0.6948], ["Se", "2a", 0.4854, 0.2689, 0.439], ["Se", "2a", 0.6092, 0.056, 0.1958], ["Se", "2a", 0.7288, 0.2666, 0.9505], ["Se", "2a", 0.9546, 0.2755, 0.4351]]}}, "values": {"volume_Å3_per_atom": 26.15, "density_g_per_cm3": 5.03, "formation_energy_eV_per_atom": -0.669, "band_gap_eV": 2.52, "least_direct_gap_eV": 2.68, "magnetic_order": "none"}, "measured": ["Measured at an unlisted temperature: a = 7.577 Å, b = 6.666 Å, c = 13.023 Å and β = 106.68° (Luo et al., Chemistry of Materials, 2014; COD 4001921). The relaxed volume is 0.4% smaller. In the measured cell, the relaxed fractional coordinates put every atom within 0.08 Å of its measured place."], "notes_on_the_results": {"notes": ["Relaxed Ga₄SnSe₇: space group Pc, 24 atoms in the primitive cell, 26.15 Å³ per atom, 5.03 g/cm³", "Neighbours: Ga1, Ga2, Ga3 and Ga4 have 4 Se at 2.34 to 2.45 Å [GaSe₄ tetrahedron, angles 101 to 121°]. Sn has 4 Se (2 at 2.75 and 2 at 3.04 Å) [SnSe₄, all to one side, with angles of 80 to 157°]. Se1, Se5, Se6 and Se7 have 2 Ga at 2.37 to 2.42 Å (100 to 105° apart) and 1 Sn at 2.75 to 3.04 Å. Se2 and Se4 have 3 Ga at 2.41 to 2.45 Å. Se3 has 2 Ga at 2.34 Å (103° apart). The shortest Ga–Sn distance is 3.60 Å and Ga–Ga 3.66 Å.", "Formation energy: −0.669 eV per atom, from α-Ga (space group Cmce), grey Sn (space group Fd-3m) and trigonal Se (space group P3_121).", "Magnetism: no moments.", "r²SCAN had relaxed the crystal to 27.14 Å³ per atom.", "Band gap (HSEsol): 2.52 eV, indirect, from the zone-boundary point k = (0.5, 0, 0) to Γ. The least direct gap is 2.68 eV, at Γ. On this structure r²SCAN's gap is 2.16 eV, and its least direct gap is 2.28 eV. Here k is in the reciprocal axes of the conventional cell."]}, "run_times": {"this_calculation": ["The learned potential PET-MAD, first guess at the structure, which DFT may not use (24 atoms): 11 s on 4 vCPUs (AMD EPYC).", "r²SCAN single point, 3 runs (24 atoms): from 22 s (18 k-points, spin-polarised) to 27 s (72 k-points) on 16 vCPUs (AMD EPYC), summing to 72 s.", "r²SCAN single point (24 atoms, 12 k-points): 43 s on 4 vCPUs (Intel Xeon).", "r²SCAN relaxation (24 atoms, 18 k-points, 9 steps): 28 s on 16 vCPUs (AMD EPYC).", "HSEsol relaxation (24 atoms, 12 k-points, 7 steps): 16 min on 32 vCPUs (Intel Xeon).", "r²SCAN single point with band energies, 2 runs (24 atoms, 18 k-points): 16 s (bands at 20 k-points) and 56 s (bands at 55 k-points) on 16 vCPUs (AMD EPYC).", "HSEsol single point with band energies (24 atoms, 18 k-points, bands at 3 k-points): 2.5 min on 32 vCPUs (AMD EPYC).", "Together these used 11 vCPU-hours."]}}